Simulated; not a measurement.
{"material": "monolayer PbI₂ on TaN(110)", "family": "contacts to monolayer semiconductors", "design": {"channel": "PbI2", "contact": "TaN", "face": "(110)"}, "system": "monolayer PbI₂ on TaN(110)", "channel": "PbI₂", "contact": "TaN", "contact_structure": "rock salt", "contact_face": "(110)", "method": "One unstrained sheet on a slab of the contact, relaxed in r²SCAN+rVV10 by our DFT code, with 0.1 eV of Gaussian smearing, from a structure that the learned potential PET-MAD had chosen and relaxed. The Fermi level and the electrostatic potential are from r²SCAN+rVV10 single points in our DFT code. The work of separation is from r²SCAN+rVV10 single points on the whole and its two parts, in our DFT code. The free sheet's HSE06 band edges, from our DFT code, with spin–orbit shifts from HSE06 runs with and without the coupling in our DFT code, are placed by the electrostatic potential at the sheet's innermost atoms. The values are the cells' weighted mean. The check against measurements used spin–orbit shifts from r²SCAN+rVV10 in VASP, and wasn't repeated with the shifts that are used here.", "check_against_measurements": {"summary": "Against published spectra of 18 monolayers on clean conductors (such as those of Bruix et al.), hole barriers were 0.20 eV off (root mean square, and 0.64 at worst), and the change from one channel to another 0.13 eV off, while three monolayer transistors' electron barriers (Xing et al. and Liu et al.) were 0.16 to 0.63 eV under the calculated ones. The change from one contact to another is much less sure: in those spectra it was 0.23 eV off, no better than predicting no change (0.20), and in devices, mostly of thicker flakes that were calculated as one sheet, it was 0.34 eV off against 0.42, a gain that rests on one laboratory's series, with only 5 of 14 large calculated changes measured at half their size or more. One more measured contact gave no result, as its relaxation didn't settle. A later comparison, with one spectrum each of MoSSe, WSSe, PtTe₂, phosphorene, arsenene and PbI₂ (such as that of Sakano et al.), was worse: their hole barriers were 0.38 eV off (0.73 for phosphorene), and a change of channel 0.41 eV, against 0.73 for predicting none. Beyond those, only the dichalcogenides of Mo and W, PtSe₂, InSe and GaSe were compared. The other properties, the metallic compounds and most of the other contacts weren't.", "properties": {"electron barrier": {"bar": "missed, with an error of 0.23 eV in a change of contact in spectra, against 0.20 for predicting no change, though it met the bar in devices and, over all the spectra, for a change of channel", "least_change_taken_as_resolved": "0.45 eV"}, "hole barrier": {"bar": "missed, with an error of 0.23 eV in a change of contact in spectra, against 0.20 for predicting no change, though it met the bar in devices and, over all the spectra, for a change of channel", "least_change_taken_as_resolved": "0.45 eV"}}, "failed": {"a barrier's change between two contacts, against spectra": "an error in a change of 0.23 eV, against a bar of 0.40 and 0.20 for predicting no change, though it beat that against devices"}}, "limits": "This is an ideal, clean and static contact to an undoped sheet, unlike a metal that is evaporated straight onto one. The free sheet's edges are moved rigidly, which leaves out the contact's screening of the gap and the mixing of their states. Barriers read from transistors can be far lower. Only pure Fe, Co and Ni have spin, and no charge density wave is looked for, though a contact's free top layer can relax into one. The sheet can shift one thin slab's work function by up to about 0.3 eV.", "caution": "Some of these results are doubtful; see the notes after them.", "definitions": "The electron barrier is the sheet's conduction edge less the Fermi level, and the hole barrier the Fermi level less its valence edge. The spacing is between the two facing planes of atoms. The work of separation parts the two without letting either relax.", "free_sheet": {"structure": "1T", "lattice_A": [4.556, 4.556], "ionisation_energy_eV": 6.732, "electron_affinity_eV": 4.278}, "values": {"electron_barrier_eV": 0.493, "hole_barrier_eV": 1.961, "work_function_of_slab_underside_eV": 4.295, "vacuum_level_change_on_adding_sheet_eV": 0.23, "rigid_work_of_separation_J_per_m2": 2.377, "spacing_between_outer_planes_A": 2.699}, "cells": [{"contact_thickness": "6 planes", "contact_strains": [0.0385, 0.0175], "area_A2": 71.9, "weight": 0.5, "values": {"electron_barrier_eV": 0.206, "hole_barrier_eV": 2.248, "work_function_of_slab_underside_eV": 4.314, "vacuum_level_change_on_adding_sheet_eV": -0.102, "rigid_work_of_separation_J_per_m2": 2.155, "spacing_between_outer_planes_A": 2.565}, "largest_force_eV_per_A": 0.026, "structure_from_learned_potential": {"cell_A": [[4.556, 0.0, 0.0], [0.0, 15.782, 0.0], [0.0, 0.0, 29.242]], "symbols": ["I", "Pb", "I", "I", "Pb", "I", "I", "Pb", "I", "I", "Pb", "I", "Ta", "Ta", "Ta", "Ta", "Ta", "N", "N", "N", "N", "N", "Ta", "Ta", "Ta", "Ta", "Ta", "N", "N", "N", "N", "N", "Ta", "Ta", "Ta", "Ta", "Ta", "N", "N", "N", "N", "N", "Ta", "Ta", "Ta", "Ta", "Ta", "N", "N", "N", "N", "N", "Ta", "Ta", "Ta", "Ta", "Ta", "N", "N", "N", "N", "N", "Ta", "Ta", "Ta", "Ta", "Ta", "N", "N", "N", "N", "N"], "positions_A": [[4.68, 11.816, 22.242], [4.672, 13.602, 19.744], [4.664, 11.484, 16.873], [6.963, 15.67, 21.05], [6.965, 18.04, 19.108], [9.236, 15.986, 17.249], [4.687, 19.353, 20.741], [2.422, 23.805, 19.665], [4.66, 20.143, 16.83], [4.697, 23.55, 21.707], [6.958, 26.999, 19.837], [9.248, 23.699, 16.81], [0.089, -0.002, 14.46], [0.057, 3.114, 14.374], [0.029, 6.274, 14.481], [0.033, 9.509, 14.468], [0.062, 12.663, 14.375], [2.386, 12.64, 14.466], [2.394, -0.0, 14.506], [2.387, 3.139, 14.463], [2.393, 6.3, 14.505], [2.393, 9.485, 14.505], [2.571, 14.216, 13.156], [2.572, 1.564, 13.152], [2.576, 4.736, 13.154], [2.583, 7.891, 13.18], [2.574, 11.047, 13.151], [4.88, 11.043, 13.017], [4.881, 14.24, 12.994], [4.881, 1.54, 12.992], [4.884, 4.74, 13.025], [4.886, 7.888, 13.081], [4.556, 12.625, 11.565], [4.556, 0.0, 11.565], [4.556, 3.156, 11.565], [4.556, 6.313, 11.565], [4.556, 9.469, 11.565], [2.278, 9.469, 11.502], [2.278, 12.625, 11.502], [2.278, 0.0, 11.502], [2.278, 3.156, 11.502], [2.278, 6.313, 11.502], [2.278, 11.047, 9.981], [2.278, 14.203, 9.981], [2.278, 1.578, 9.981], [2.278, 4.734, 9.981], [2.278, 7.891, 9.981], [4.556, 7.891, 9.994], [4.556, 11.047, 9.994], [4.556, 14.203, 9.994], [4.556, 1.578, 9.994], [4.556, 4.734, 9.994], [4.556, 9.469, 8.297], [4.556, 12.625, 8.297], [4.556, 0.0, 8.297], [4.556, 3.156, 8.297], [4.556, 6.313, 8.297], [2.278, 6.313, 8.533], [2.278, 9.469, 8.533], [2.278, 12.625, 8.533], [2.278, 0.0, 8.533], [2.278, 3.156, 8.533], [2.278, 7.891, 7.14], [2.278, 11.047, 7.14], [2.278, 14.203, 7.14], [2.278, 1.578, 7.14], [2.278, 4.734, 7.14], [4.556, 4.734, 7.0], [4.556, 7.891, 7.0], [4.556, 11.047, 7.0], [4.556, 14.203, 7.0], [4.556, 1.578, 7.0]]}, "structure_after_dft": {"cell_A": [[4.556, 0.0, 0.0], [0.0, 15.782, 0.0], [0.0, 0.0, 29.242]], "symbols": ["I", "Pb", "I", "I", "Pb", "I", "I", "Pb", "I", "I", "Pb", "I", "Ta", "Ta", "Ta", "Ta", "Ta", "N", "N", "N", "N", "N", "Ta", "Ta", "Ta", "Ta", "Ta", "N", "N", "N", "N", "N", "Ta", "Ta", "Ta", "Ta", "Ta", "N", "N", "N", "N", "N", "Ta", "Ta", "Ta", "Ta", "Ta", "N", "N", "N", "N", "N", "Ta", "Ta", "Ta", "Ta", "Ta", "N", "N", "N", "N", "N", "Ta", "Ta", "Ta", "Ta", "Ta", "N", "N", "N", "N", "N"], "positions_A": [[4.532, 11.414, 21.738], [4.697, 13.802, 19.645], [4.569, 11.59, 17.013], [6.93, 15.652, 20.934], [6.898, 18.121, 18.811], [9.146, 16.009, 17.271], [4.612, 19.103, 20.696], [2.386, 23.605, 19.414], [4.578, 20.115, 16.928], [4.647, 23.257, 21.463], [6.856, 26.884, 19.511], [9.21, 23.732, 16.862], [0.056, 0.0, 14.434], [0.034, 3.147, 14.397], [0.044, 6.293, 14.453], [0.038, 9.489, 14.435], [0.022, 12.64, 14.4], [2.401, 12.628, 14.47], [2.392, 0.004, 14.48], [2.398, 3.152, 14.467], [2.391, 6.305, 14.501], [2.398, 9.477, 14.493], [2.615, 14.21, 13.203], [2.617, 1.574, 13.196], [2.616, 4.742, 13.19], [2.619, 7.887, 13.21], [2.615, 11.043, 13.188], [5.025, 11.046, 13.062], [5.001, 14.22, 13.057], [4.998, 1.563, 13.056], [5.032, 4.742, 13.065], [5.023, 7.888, 13.088], [4.556, 12.625, 11.638], [4.556, 0.0, 11.638], [4.556, 3.156, 11.638], [4.556, 6.313, 11.638], [4.556, 9.469, 11.638], [2.278, 9.469, 11.467], [2.278, 12.625, 11.467], [2.278, 0.0, 11.467], [2.278, 3.156, 11.467], [2.278, 6.313, 11.467], [2.278, 11.047, 9.97], [2.278, 14.203, 9.97], [2.278, 1.578, 9.97], [2.278, 4.734, 9.97], [2.278, 7.891, 9.97], [4.556, 7.891, 10.06], [4.556, 11.047, 10.06], [4.556, 14.203, 10.06], [4.556, 1.578, 10.06], [4.556, 4.734, 10.06], [4.556, 9.469, 8.373], [4.556, 12.625, 8.373], [4.556, 0.0, 8.373], [4.556, 3.156, 8.373], [4.556, 6.313, 8.373], [2.278, 6.313, 8.46], [2.278, 9.469, 8.46], [2.278, 12.625, 8.46], [2.278, 0.0, 8.46], [2.278, 3.156, 8.46], [2.278, 7.891, 7.165], [2.278, 11.047, 7.165], [2.278, 14.203, 7.165], [2.278, 1.578, 7.165], [2.278, 4.734, 7.165], [4.556, 4.734, 7.062], [4.556, 7.891, 7.062], [4.556, 11.047, 7.062], [4.556, 14.203, 7.062], [4.556, 1.578, 7.062]]}}, {"contact_thickness": "7 planes", "contact_strains": [0.0385, 0.0175], "area_A2": 71.9, "weight": 0.5, "values": {"electron_barrier_eV": 0.781, "hole_barrier_eV": 1.673, "work_function_of_slab_underside_eV": 4.276, "vacuum_level_change_on_adding_sheet_eV": 0.561, "rigid_work_of_separation_J_per_m2": 2.598, "spacing_between_outer_planes_A": 2.832}, "largest_force_eV_per_A": 0.032, "structure_from_learned_potential": {"cell_A": [[4.556, 0.0, 0.0], [0.0, 15.782, 0.0], [0.0, 0.0, 31.05]], "symbols": ["I", "Pb", "I", "I", "Pb", "I", "I", "Pb", "I", "I", "Pb", "I", "Ta", "Ta", "Ta", "Ta", "Ta", "N", "N", "N", "N", "N", "Ta", "Ta", "Ta", "Ta", "Ta", "N", "N", "N", "N", "N", "Ta", "Ta", "Ta", "Ta", "Ta", "N", "N", "N", "N", "N", "Ta", "Ta", "Ta", "Ta", "Ta", "N", "N", "N", "N", "N", "Ta", "Ta", "Ta", "Ta", "Ta", "N", "N", "N", "N", "N", "Ta", "Ta", "Ta", "Ta", "Ta", "N", "N", "N", "N", "N", "Ta", "Ta", "Ta", "Ta", "Ta", "N", "N", "N", "N", "N"], "positions_A": [[4.62, 15.039, 21.04], [2.364, 17.447, 21.303], [4.666, 17.495, 18.299], [4.667, 18.474, 23.238], [5.113, 22.128, 22.252], [7.181, 20.65, 20.301], [2.779, 23.606, 24.05], [2.686, 24.562, 21.115], [4.774, 23.372, 18.326], [6.873, 27.347, 21.69], [6.873, 30.006, 18.02], [9.206, 26.982, 18.352], [0.014, -0.058, 16.04], [0.048, 3.183, 15.961], [0.034, 6.255, 15.96], [0.03, 9.484, 16.044], [0.032, 12.689, 16.006], [2.39, 12.648, 16.047], [2.377, -0.015, 16.092], [2.338, 3.159, 16.02], [2.388, 6.292, 16.016], [2.393, 9.488, 16.045], [2.604, 14.214, 14.596], [2.534, 1.568, 14.712], [2.552, 4.723, 14.677], [2.558, 7.903, 14.712], [2.575, 11.056, 14.707], [4.894, 11.042, 14.59], [4.938, 14.2, 14.576], [4.857, 1.556, 14.618], [4.869, 4.737, 14.509], [4.872, 7.9, 14.611], [4.556, 12.625, 13.154], [4.556, 0.0, 13.154], [4.556, 3.156, 13.154], [4.556, 6.313, 13.154], [4.556, 9.469, 13.154], [2.278, 9.469, 13.009], [2.278, 12.625, 13.009], [2.278, 0.0, 13.009], [2.278, 3.156, 13.009], [2.278, 6.313, 13.009], [2.278, 11.047, 11.446], [2.278, 14.203, 11.446], [2.278, 1.578, 11.446], [2.278, 4.734, 11.446], [2.278, 7.891, 11.446], [4.556, 7.891, 11.636], [4.556, 11.047, 11.636], [4.556, 14.203, 11.636], [4.556, 1.578, 11.636], [4.556, 4.734, 11.636], [4.556, 9.469, 10.079], [4.556, 12.625, 10.079], [4.556, 0.0, 10.079], [4.556, 3.156, 10.079], [4.556, 6.313, 10.079], [2.278, 6.313, 9.917], [2.278, 9.469, 9.917], [2.278, 12.625, 9.917], [2.278, 0.0, 9.917], [2.278, 3.156, 9.917], [2.278, 7.891, 8.319], [2.278, 11.047, 8.319], [2.278, 14.203, 8.319], [2.278, 1.578, 8.319], [2.278, 4.734, 8.319], [4.556, 4.734, 8.58], [4.556, 7.891, 8.58], [4.556, 11.047, 8.58], [4.556, 14.203, 8.58], [4.556, 1.578, 8.58], [4.556, 6.313, 7.149], [4.556, 9.469, 7.149], [4.556, 12.625, 7.149], [4.556, 0.0, 7.149], [4.556, 3.156, 7.149], [2.278, 3.156, 7.0], [2.278, 6.313, 7.0], [2.278, 9.469, 7.0], [2.278, 12.625, 7.0], [2.278, 0.0, 7.0]]}, "structure_after_dft": {"cell_A": [[4.556, 0.0, 0.0], [0.0, 15.782, 0.0], [0.0, 0.0, 31.05]], "symbols": ["I", "Pb", "I", "I", "Pb", "I", "I", "Pb", "I", "I", "Pb", "I", "Ta", "Ta", "Ta", "Ta", "Ta", "N", "N", "N", "N", "N", "Ta", "Ta", "Ta", "Ta", "Ta", "N", "N", "N", "N", "N", "Ta", "Ta", "Ta", "Ta", "Ta", "N", "N", "N", "N", "N", "Ta", "Ta", "Ta", "Ta", "Ta", "N", "N", "N", "N", "N", "Ta", "Ta", "Ta", "Ta", "Ta", "N", "N", "N", "N", "N", "Ta", "Ta", "Ta", "Ta", "Ta", "N", "N", "N", "N", "N", "Ta", "Ta", "Ta", "Ta", "Ta", "N", "N", "N", "N", "N"], "positions_A": [[4.74, 14.561, 21.078], [2.46, 16.887, 21.266], [4.623, 17.406, 18.332], [4.718, 17.925, 23.281], [4.654, 21.158, 22.22], [6.94, 20.124, 20.161], [2.378, 22.272, 24.185], [2.371, 23.685, 21.337], [4.615, 23.373, 18.378], [6.952, 26.47, 21.892], [6.595, 29.968, 17.958], [9.201, 27.031, 18.373], [0.015, -0.022, 15.96], [0.011, 3.137, 15.936], [0.002, 6.309, 15.932], [0.028, 9.49, 16.014], [0.008, 12.645, 15.954], [2.422, 12.677, 16.0], [2.42, -0.047, 16.009], [2.386, 3.143, 15.992], [2.393, 6.314, 15.977], [2.385, 9.478, 16.015], [2.635, 14.204, 14.526], [2.603, 1.571, 14.673], [2.608, 4.728, 14.696], [2.61, 7.906, 14.682], [2.614, 11.038, 14.683], [4.982, 11.038, 14.599], [4.924, 14.205, 14.583], [4.975, 1.569, 14.598], [4.913, 4.724, 14.578], [4.942, 7.918, 14.617], [4.556, 12.625, 13.157], [4.556, 0.0, 13.157], [4.556, 3.156, 13.157], [4.556, 6.313, 13.157], [4.556, 9.469, 13.157], [2.278, 9.469, 13.031], [2.278, 12.625, 13.031], [2.278, 0.0, 13.031], [2.278, 3.156, 13.031], [2.278, 6.313, 13.031], [2.278, 11.047, 11.48], [2.278, 14.203, 11.48], [2.278, 1.578, 11.48], [2.278, 4.734, 11.48], [2.278, 7.891, 11.48], [4.556, 7.891, 11.601], [4.556, 11.047, 11.601], [4.556, 14.203, 11.601], [4.556, 1.578, 11.601], [4.556, 4.734, 11.601], [4.556, 9.469, 10.083], [4.556, 12.625, 10.083], [4.556, 0.0, 10.083], [4.556, 3.156, 10.083], [4.556, 6.313, 10.083], [2.278, 6.313, 9.91], [2.278, 9.469, 9.91], [2.278, 12.625, 9.91], [2.278, 0.0, 9.91], [2.278, 3.156, 9.91], [2.278, 7.891, 8.282], [2.278, 11.047, 8.282], [2.278, 14.203, 8.282], [2.278, 1.578, 8.282], [2.278, 4.734, 8.282], [4.556, 4.734, 8.537], [4.556, 7.891, 8.537], [4.556, 11.047, 8.537], [4.556, 14.203, 8.537], [4.556, 1.578, 8.537], [4.556, 6.313, 7.17], [4.556, 9.469, 7.17], [4.556, 12.625, 7.17], [4.556, 0.0, 7.17], [4.556, 3.156, 7.17], [2.278, 3.156, 6.971], [2.278, 6.313, 6.971], [2.278, 9.469, 6.971], [2.278, 12.625, 6.971], [2.278, 0.0, 6.971]]}}], "notes_on_the_results": {"notes": ["the two cells' barriers differ by over 0.5 eV, so their mean is neither one's", "in the second cell, the slab has buckled inside, so that in one of its inner planes, which was built flat, two elements lie 0.26 Å apart in height", "in the second cell, the atoms of the sheet's lowest plane lie from 2.35 to 4.18 Å over the contact's top plane, and the barriers are means over places that differ by up to 1.05 eV", "a bond in the sheet has changed by over 10%, so the barriers only say where the free sheet's edges would lie"]}, "run_times": ["starting structure from the learned potential PET-MAD, 2 runs (72 to 82 atoms): 87 to 112 s each on 16 vCPUs (AMD EPYC).", "r²SCAN+rVV10 relaxation in our DFT code, 2 runs (72 to 82 atoms): 2,146 to 3,197 s each on 16 vCPUs (Intel Xeon).", "r²SCAN+rVV10 single point in our DFT code, 2 runs (72 to 82 atoms): 96 to 99 s each on 60 vCPUs (AMD EPYC, Intel Xeon).", "r²SCAN+rVV10 single points on the whole and its two parts in our DFT code, 2 runs (72 to 82 atoms): 198 to 250 s each on 16 vCPUs (AMD EPYC).", "HSE06 run on the free sheet of PbI₂ for its spin–orbit shifts, without the coupling, started from r²SCAN, in our DFT code (3 atoms): 760 s on 16 vCPUs (Intel Xeon).", "HSE06 run on the free sheet of PbI₂ for its spin–orbit shifts, with the coupling, started from r²SCAN, in our DFT code (3 atoms): 3,174 s on 16 vCPUs (Intel Xeon)."]}